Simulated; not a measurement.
{"formula": "Ag5MgCl12", "space_group": "C2/m", "property": "Bader charges", "method": {"name": "r²SCAN+rVV10, with Bader's analysis of the density", "program": "our DFT code", "known_error": "In our tests on over 100 crystals, our DFT code's and VASP's mean charges of an element differed by 0.01 e in the median, and by about 0.3 e at most, in perchlorates, where our DFT code's match a calculation with all the electrons."}, "notes": ["Sites are numbered by element in the order of the structure's list, and are given only where an element's atoms differ by 0.05 e or more.", "A Bader charge is not an oxidation state: in a salt it's usually smaller, and in an alloy it also counts how the atoms share the space.", "Our own script averages the atoms' charges, and gives any maximum of the density on a bond between two like atoms of a non-metal or metalloid to those atoms.", "The remaining notes are on the crystal's structure and ground state.", "Without a U, the gap in r²SCAN+rVV10 of a compound with moments on an open d shell can be several times too narrow.", "r²SCAN+rVV10 can choose the wrong magnetic order, or give one to a crystal that really has none."], "caution": "The crystal's structure or ground state is in some doubt; see the notes after the results.", "structure": {"cell": {"a": 6.313, "b": 11.602, "c": 11.61, "beta": 101.58}, "sites": [["Ag", "2a", 0, 0, 0], ["Ag", "4g", 0, 0.3332, 0], ["Ag", "4h", 0, 0.1606, 0.5], ["Mg", "2d", 0, 0.5, 0.5], ["Cl", "4i", 0.2385, 0, 0.6293], ["Cl", "4i", 0.3539, 0, 0.127], ["Cl", "8j", 0.1459, 0.1672, 0.8729], ["Cl", "8j", 0.2244, 0.3428, 0.6197]], "relaxed_in": "r²SCAN+rVV10", "starting_structure": "a calculated one from the Alexandria database"}, "values": {"mean_charges_e": {"Ag": 0.84, "Mg": 1.74, "Cl": -0.5}, "charges_of_unlike_sites_e": {"Cl1": -0.61, "Cl2": -0.42, "Cl3": -0.42, "Cl4": -0.55}, "mean_basin_volumes_Å3": {"Ag": 16.5, "Mg": 5.5, "Cl": 27.4}}, "ground_state": {"method": "r²SCAN+rVV10", "program": "our DFT code", "energy_above_hull_meV_per_atom": 46, "magnetic_order": "ferrimagnetic", "kind_of_order_is_decided_in_this_method": false}, "notes_on_the_results": {"notes": ["The remaining notes are on the crystal's structure and ground state.", "The magnetic order is undecided, since the lowest states are too close to rank with confidence."]}, "run_times": {"this_property": ["Our DFT code, r²SCAN+rVV10 single point with Bader charges (18 atoms, 256 k-points, spin-polarised): 1.7 min on 16 vCPUs (Intel Xeon)."]}}